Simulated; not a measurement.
{"formula": "GaZr4N2S", "space_group": "P-6m2", "property": "Bader charges", "method": {"name": "r²SCAN, with Bader's analysis of the density", "program": "our DFT code", "known_error": "In our tests on over 100 crystals, our DFT code's and VASP's mean charges of an element differed by 0.01 e in the median, and by about 0.3 e at most, in perchlorates, where our DFT code's match a calculation with all the electrons."}, "notes": ["Sites are numbered by element in the order of the structure's list, and are given only where an element's atoms differ by 0.05 e or more.", "A Bader charge is not an oxidation state: in a salt it's usually smaller, and in an alloy it also counts how the atoms share the space.", "Our own script averages the atoms' charges, and gives any maximum of the density on a bond between two like atoms of a non-metal or metalloid to those atoms.", "Electrons between the atoms, as in an electride, count as an atom's unless the density has a maximum there."], "values": {"mean_charges_e": {"Ga": -1.17, "Zr": 1.65, "N": -1.99, "S": -1.47}, "charges_of_unlike_sites_e": {"Zr1": 1.71, "Zr2": 1.59}, "mean_basin_volumes_Å3": {"Ga": 24.4, "Zr": 13.5, "N": 12.7, "S": 20.4}}, "structure": {"cell": {"a": 3.329, "c": 12.955}, "sites": [["Ga", "1a", 0, 0, 0], ["Zr", "2g", 0, 0, 0.3595], ["Zr", "2h", "1/3", "2/3", 0.17], ["N", "2i", "2/3", "1/3", 0.2622], ["S", "1d", "1/3", "2/3", 0.5]], "relaxed_in": "r²SCAN", "starting_structure": "a calculated one from the Open Quantum Materials Database"}, "ground_state": {"method": "r²SCAN", "program": "our DFT code", "energy_above_hull_meV_per_atom": 82, "magnetic_order": "none"}, "run_times": {"this_property": ["Our DFT code, r²SCAN single point with Bader charges (8 atoms, 900 k-points): 20 s on 4 vCPUs (AMD EPYC)."]}}